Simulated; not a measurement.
{"formula": "TiPd2Pt", "space_group": "Amm2", "property": "orbital make-up of the electronic states", "method": {"name": "r²SCAN, with Löwdin's projections of the states", "program": "our DFT code", "known_error": "In our tests on 61 crystals, our DFT code and VASP agreed within 0.05 eV on a centre and 1 point on a share nine times in ten, but another choice of orbitals often changes a share by 10 to 60% of itself, and typically moves a centre by 0.1 eV, or by 0.3 for an early metal's d and 0.7 for a metal's p."}, "notes": ["Our DFT code projects the states on free atoms' orbitals, made orthogonal by Löwdin's method, and our own script averages over energy, so counts and shares are approximate.", "A shell's centre is the mean energy of the middle 80% of its filled states, over all its element's atoms, and its marks are the means around their 10% and 90% points. Its count includes its share of the bonds, so a formally empty shell has one too.", "Energies are from the Fermi level, and states are counted down to −12 eV, or −17 for Ti 3d. A shell may have gaps between its marks, so its centre is a mean and needn't be a level. Weight in a distant band can pull a mark far out, and the centre too.", "Densities of states are of both spins, and are converged to about 5%, except beside narrow peaks and in dips. Those at the Fermi level are averaged over about 0.1 eV, so beside a steep edge they take in its tail.", "The rest of the states lies in shells that aren't named, such as most elements' outer s, or in no orbital, as between the atoms. Most metals' empty p shells aren't projected on, so their neighbours' counts and shares take in part of that weight.", "These states are calculated without spin–orbit coupling, which would split Pt 5d."], "values": {"filled_shells": {"Ti 3d": {"electrons_per_atom": 2.7, "centre_eV": -2.75, "lower_mark_eV": -5.5, "upper_mark_eV": -0.6}, "Pd 4d": {"electrons_per_atom": 9.3, "centre_eV": -3.43, "lower_mark_eV": -5.5, "upper_mark_eV": -1.4}, "Pt 5d": {"electrons_per_atom": 9.0, "centre_eV": -3.78, "lower_mark_eV": -5.7, "upper_mark_eV": -1.4}}, "states_at_the_fermi_level_per_eV_per_atom": 0.28, "mean_states_per_eV_per_atom_in_ranges_from_the_fermi_level": {"−1.5 to 0 eV": 0.71, "−0.3 to 0 eV": 0.17, "0 to 0.3 eV": 0.38, "0 to 1.5 eV": 1.07}, "shares_at_the_fermi_level_percent": {"Ti 3d": 33, "Pd 4d": 27, "Pt 5d": 11, "the rest": 29}, "states_at_the_fermi_level_per_eV_per_atom_of_its_element": {"Ti 3d": 0.37, "Pd 4d": 0.15, "Pt 5d": 0.12}}, "structure": {"cell": {"a": 4.48, "b": 5.544, "c": 9.57}, "sites": [["Ti", "2a", 0, 0, 0], ["Ti", "2b", 0.5, 0, 0.3288], ["Pd", "2a", 0, 0, 0.4972], ["Pd", "2b", 0.5, 0, 0.8302], ["Pd", "4d", 0, 0.2492, 0.2491], ["Pt", "4e", 0.5, 0.2494, 0.0793]], "relaxed_in": "r²SCAN", "starting_structure": "a calculated one from the Alexandria database"}, "ground_state": {"method": "r²SCAN", "program": "our DFT code", "energy_above_hull_meV_per_atom": 15, "magnetic_order": "none"}, "notes_on_the_results": {"notes": ["Within 1.5 eV of the Fermi level the density of states, per eV and atom and averaged over about 0.1 eV, is highest (1.78) at +1.15 eV. Within 1.5 eV of the Fermi level it is lowest (0.15) at −0.20 eV."]}, "run_times": {"this_property": ["Our DFT code, r²SCAN single point with density of states (8 atoms, 8×8×8 k-mesh, 2,940-point k-mesh for the density of states): 48 s on 16 vCPUs (AMD EPYC)."]}}